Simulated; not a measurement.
{"formula": "Na2Hg(HF2)F4", "space_group": "Pnnm", "property": "effective masses", "method": {"name": "r²SCAN without spin–orbit coupling or phonons, as the bare bands' conductivity masses, averaged over each edge's carriers at 300 K", "program": "The DFT code and BoltzTraP2 26.3.1"}, "notes": ["A carrier's mass is the harmonic mean over directions.", "The distance to the next band is the least at one k-point, among the states within 0.1 eV of the edge.", "A density-of-states mass is that of one band with both spins which would hold as many carriers.", "Spin–orbit coupling on its heavy atoms can change the masses markedly.", "The moments are held in their order, which a real crystal may have lost at 300 K. Another order, even of nearly the same energy, can halve or double a heavy mass.", "Values are capped at 50 mₑ. A heavier mass is only rough, and the interpolation's noise can make it far too light.", "The remaining notes are on the crystal's structure and ground state.", "r²SCAN can choose the wrong magnetic order, or give one to a crystal that really has none."], "caution": "Some of these results are doubtful; see the notes after them.", "values": {"electron_mass_mₑ": 20, "electron_masses_by_direction_mₑ": {"along c": 11, "along b": 29, "along a": 48}, "electron_density_of_states_mass_mₑ": 9.4, "effective_density_of_conduction_states_at_300_K_per_cm3": 7.3e+20, "conduction_bottom_at": "Γ", "distance_to_the_next_conduction_band_of_its_spin_eV": 0.0, "distance_to_the_conduction_bottom_of_the_other_spin_eV": 3.24, "hole_mass_mₑ": 19, "hole_masses_by_direction_mₑ": {"along c": 10, "along b": 27, "along a": "over 50"}, "hole_density_of_states_mass_mₑ": 8.8, "effective_density_of_valence_states_at_300_K_per_cm3": 6.6e+20, "valence_top_at": "Γ", "distance_to_the_next_valence_band_of_its_spin_eV": 0.0, "distance_to_the_valence_top_of_the_other_spin_eV": 0.9}, "structure": {"cell": {"a": 4.48, "b": 6.035, "c": 9.816}, "sites": [["Na", "4e", 0, 0, 0.1815], ["Hg", "2c", 0, 0.5, 0], ["H", "2d", 0, 0.5, 0.5], ["F", "4g", 0.2881, 0.106, 0], ["F", "8h", 0.2204, 0.6619, 0.1533]], "relaxed_in": "r²SCAN", "starting_structure": "a calculated one from the Alexandria database"}, "ground_state": {"method": "r²SCAN", "program": "dft", "energy_above_hull_meV_per_atom": 40, "magnetic_order": "ferromagnetic", "kind_of_order_is_decided_in_this_method": false}, "notes_on_the_results": {"notes": ["Holes, whose edge lies at Γ: 10.0 mₑ along c, 27.1 along b and 56 along a, with a harmonic mean of 19.4. Their density-of-states mass, that of one band with both spins which would hold as many carriers as all their valleys do, is 8.80 mₑ. At the edge's own wavevector, the next band of its spin lies 0.15 eV lower. Among the states within 0.1 eV of the edge, that vertical distance falls to zero. The other spin's edge lies about 0.90 eV lower.", "The gap of these bands, 0.95 eV, is well under HSE06's, 2.27, so their edges may be other states than the real ones, or have other shapes.", "The remaining notes are on the crystal's structure and ground state.", "The magnetic order is undecided, since the lowest states are too close to rank with confidence.", "The gap depends on the order: in r²SCAN and on the same k-points, another state, with opposed spins and no net moment, has a gap that is 0.07 eV wider.", "At its size, the gap in r²SCAN is typically 20 to 40% too narrow, by our tests, and can be under half the real one."], "on_the_method": {"known_error": "We have no test on magnets or on bands as narrow as its electrons' and holes', whose masses depend strongly on the functional, and whose real carriers often hop as small polarons."}}, "run_times": {"this_property": ["r²SCAN single point with band energies, 5 runs (20 atoms, 144 k-points, spin-polarised): from 6 s (bands at 9 k-points) to 30 s (bands at 130 k-points) on 16 vCPUs, summing to 85 s.", "BoltzTraP2, band interpolation and Boltzmann transport (20 atoms, 4 bands, 167 irreducible k-points): 3 s on 4 vCPUs (Intel Xeon).", "Together these used 23 vCPU-minutes."]}}